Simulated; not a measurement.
{"property": "hyperfine couplings of a paramagnetic defect, as ESR and ENDOR would see them", "host": "4H-SiC", "formula": "SiC", "defect": "an interstitial H next to an interstitial O", "symbol": "H_i–O_i", "charge": 0, "spin_S": "1/2", "method": "Every coupling is calculated by DFT, and not measured, in the plane-wave PAW program VASP 6.6.1 (a patched build), with the tensors as in Szász, Hornos, Marsman and Gali (Phys. Rev. B 88, 075202). Each is under its method's name: the screened hybrid HSE06; DD-PBE0, an unscreened hybrid with a share of 1/ε∞ = 0.151 of exact exchange (with ε∞ from r²SCAN in our DFT code); the meta-GGA r²SCAN; or the GGA PBEsol. With less exact exchange a trapped carrier tends to spread further. The cell has 160 sites, on r²SCAN's lattice from our DFT code, with the Γ point alone, a cutoff of 400 eV and the PAW files C, H, O and Si_GW. The starting structure and the spin came from an earlier search over sites, shapes and spins, in r²SCAN and HSE06 in our DFT code. HSE06 relaxed it at that spin, aiming at forces under 0.05 eV/Å. Each method was then made self-consistent at that one structure and spin, from HSE06's orbitals. To show the one k-point's error, which is probably smaller in the hybrids, PBEsol was also run on a 2×2×2 Monkhorst–Pack mesh. The contact term includes VASP's perturbative term for the core's polarisation at C and O, which VASP finds with a GGA's potential in every method. It leaves out the frozen core's polarisation at Si. The calculation is scalar-relativistic, with no spin–orbit coupling, and so has no g shift and no orbital term. It has no vibrations either. Nuclear spins, moments and abundances are from EasySpin's table, after Stone (IAEA INDC(NDS)-0658 and 0650).", "lab_check": "For nuclei other than transition-metal guests' own, the method passed its check against 73 measured couplings of 45 centres: HSE06's median error in a coupling's size was 7%, with 65 within 30%. DD-PBE0's was 7%, r²SCAN's 10% and PBEsol's 19%. HSE06's median error in 16 measured quadrupole couplings' sizes was 8%, and 58 of 71 centres had the point group of their source's model. Signs weren't checked, and many of the measured values were read from abstracts or from others' tables. Another 8 measured centres have no finished calculation.", "known_error": "In tests in HSE06 on a few centres, the largest coupling of the atom with the most spin changed by up to 7% in a cell twice as large (5 centres, in SiC, AlN, Si₃N₄ and HfO₂), by up to 3% with a higher cutoff and finer grids (9 centres), and by under 1% when relaxed further (10). In the first two of those tests, weaker couplings changed by up to 11% and 6%. All of those were at the Γ point. For five more centres in smaller cells of InGaZnO₄, In₂O₃ and ZnO, three of them at a mean-value point, the higher cutoff and finer grids changed none by over 4%. In narrower gaps the spin reaches further, and the errors are larger: for Se⁺ in Si, in PBEsol, 512 sites on a mesh changed the nearest Si's coupling by about 20%, and a weaker one by over a factor of two. Each PAW file was tested on a few small radicals or free ions, against all-electron X2C in PySCF in the same functional, with the coupling's operator by our own code. Each isotope below has VASP's error in a for the worst test with s-like spin, and for the worst with pure p or d spin, whose a comes from polarisation alone, where there was such a test. Those errors are percentages of the all-electron HSE06 value, and a positive one lies on the side away from zero. With p or d spin, much of r²SCAN's and PBEsol's difference from HSE06 in a is this error in the core's treatment, so b and the atoms' spins compare the functionals more fairly. The field gradients weren't tested in that way. Quadrupole couplings of B, Zn, Ga, Ge and In may be somewhat off. Searching 61 defects again, with three times the random moves, found a lower state at 7 of their 183 stable charges (4%).", "definitions": "Couplings are for H = S·A·I, with the state's whole spin S, and include the sign of the isotope's magnetic moment. The isotropic part a is the contact term. The axial part b is half of the dipolar principal value of largest size, so an axial tensor has a + 2b along its axis and a − b across it. At g = 2, 28.0 MHz splits a line by 1 mT. Vzz is the electric field gradient's principal value of largest size, and η is |Vxx − Vyy|/|Vzz|. In the methods other than HSE06, b and Vzz are from the principal values whose axes lie nearest to HSE06's. An atom's spin is the net spin, in electrons, of all the space that is nearer to it than to any other atom, so a vacancy's is shared among its neighbours. The parts by angular momentum are those within its PAW sphere, which misses much of a diffuse orbital and can take in some of a neighbour's. Places are in Å from the defect's middle. They and the axes are in the Cartesian frame of the primitive cell below. A small v is a vacancy.", "notes": ["In the search this charge was never the lowest, at any Fermi level in the gap, so it would be seen only out of equilibrium, as after light or irradiation.", "In PBEsol on the mesh a level is partly filled, or a filled one lies above an empty one, so there the state isn't a gapped ground state at this spin."], "structure_in_HSE06": {"in_words": "One O lies 0.83 Å from a 4-fold site of C, with 1 C at 1.41 Å and 2 Si at 1.73 to 1.87 Å. One H lies between the sites, with 1 C at 1.09 Å. Those two atoms are 1.98 Å apart. Of the host's other atoms, these have drawn apart: Si–C from 1.88 to 2.60 Å and C–Si from 1.88 to 2.59 Å.", "atoms_as_element_x_y_z_spin": ["O -0.85 -0.21 0.46 0.01", "H 0.85 0.21 -0.46 0.01", "C 0.21 -0.67 -0.34 0.01", "Si -2.01 -1.45 0.76 0.02", "Si -0.37 1.57 0.83 0.21", "C 1.26 2.08 0.02 0.02", "Si -0.21 -0.64 -2.11 0.00", "Si 1.47 -1.59 0.62 0.01", "C 2.92 -0.60 0.00 0.00", "Si 1.27 2.09 -1.90 0.01", "Si 2.82 1.19 0.64 0.02", "C -0.27 1.19 -2.55 0.00", "Si 2.85 -0.59 -1.91 0.00", "C -1.88 2.16 -0.01 0.03"]}, "spin_on_all_atoms_by_element": {"HSE06": {"C": 0.28, "H": 0.01, "O": 0.01, "Si": 0.69}, "DD-PBE0": {"C": 0.29, "H": 0.01, "O": 0.01, "Si": 0.69}, "r²SCAN": {"C": 0.29, "H": 0.01, "O": 0.01, "Si": 0.69}, "PBEsol": {"C": 0.31, "H": 0.01, "O": 0.01, "Si": 0.67}, "PBEsol on the mesh": {"C": 0.32, "H": 0.01, "O": 0.01, "Si": 0.66}}, "isotopes": {"¹⁷O": {"I": "5/2", "γ/2π_MHz/T": -5.774, "Q_barn": -0.0256, "natural_abundance_percent": 0.038, "tests_on_radicals": {"with s-like spin": {"all_electron_a_in_HSE06_MHz": -275, "VASP's_error_percent": {"HSE06": 3, "r²SCAN": 15, "PBEsol": 6}}, "with pure p spin": {"all_electron_a_in_HSE06_MHz": -58.8, "VASP's_error_percent": {"HSE06": 5, "r²SCAN": 69, "PBEsol": 19}}, "VASP's_error_in_b_in_HSE06_percent": 2}}, "¹H": {"I": "1/2", "γ/2π_MHz/T": 42.577, "natural_abundance_percent": 99.9885, "tests_on_radicals": {"with s-like spin": {"all_electron_a_in_HSE06_MHz": 1440, "VASP's_error_percent": {"HSE06": 0, "r²SCAN": 1, "PBEsol": 0}}}}, "²⁹Si": {"I": "1/2", "γ/2π_MHz/T": -8.465, "natural_abundance_percent": 4.6832, "tests_on_radicals": {"with s-like spin": {"all_electron_a_in_HSE06_MHz": -416, "VASP's_error_percent": {"HSE06": 1, "r²SCAN": -5, "PBEsol": 2}}, "with pure p spin": {"all_electron_a_in_HSE06_MHz": -145, "VASP's_error_percent": {"HSE06": 3, "r²SCAN": -15, "PBEsol": 8}}, "VASP's_error_in_b_in_HSE06_percent": -1}}, "¹³C": {"I": "1/2", "γ/2π_MHz/T": 10.708, "natural_abundance_percent": 1.07, "tests_on_radicals": {"with s-like spin": {"all_electron_a_in_HSE06_MHz": 288, "VASP's_error_percent": {"HSE06": 1, "r²SCAN": 9, "PBEsol": 5}}, "with pure p spin": {"all_electron_a_in_HSE06_MHz": 83.2, "VASP's_error_percent": {"HSE06": 5, "r²SCAN": 40, "PBEsol": 19}}, "VASP's_error_in_b_in_HSE06_percent": 3}}}, "about_the_shells": "No symmetry was imposed on the runs. The approximate point group has those of the crystal's operations that keep the nearby atoms within 0.07 Å (0.2 Å in a flexible network, if its bonds match), and the main spins and their couplings within 15%, in HSE06 or on a mesh if one was run. Spins and tensors are averaged over it, since the supercell and its k-point often have less symmetry than the defect. Where they split like nuclei by more than that, the group found is too low. A shell is the nuclei of one element that lie about as far from the defect's middle and whose principal values match within about 5% of the largest, by symmetry or by chance. Its values are their mean, and its place, neighbours and axis are those of one of them. Only the defect's own atoms, those with the most spin and the most strongly coupled are given, and none that lies nearly as close to the defect's image in the next cell. The values are for one frozen structure, whose spin can be gathered on fewer atoms than ESR finds. A real centre that hops or tunnels between like distortions shows their average, and one on another of the host's sites may differ.", "approximate_point_group": "C1", "shells": [{"nucleus": "¹⁷O", "count": 1, "role": "the defect's own", "place_Å": "-0.85 -0.21 0.46", "from_the_nearest_atom_with_the_most_spin_Å": 1.87, "neighbours": "1 C at 1.41 Å and 2 Si at 1.73 to 1.87 Å", "spin_on_each_atom": {"HSE06": 0.012, "DD-PBE0": 0.012, "r²SCAN": 0.011, "PBEsol": 0.012, "PBEsol on the mesh": 0.012}, "spin_in_its_sphere_in_HSE06": {"s": 0.006, "p": 0.001}, "isotropic_a_MHz": {"HSE06": -62.6, "DD-PBE0": -62.7, "r²SCAN": -57.7, "PBEsol": -61.9, "PBEsol on the mesh": -59.7}, "core's_part_of_a_in_HSE06_MHz": -1.23, "axial_b_MHz": {"HSE06": -0.36, "DD-PBE0": -0.34, "r²SCAN": -0.35, "PBEsol": -0.34, "PBEsol on the mesh": -0.02}, "principal_values_in_HSE06_MHz": [-63.3, -62.3, -62.1], "axis_of_b_in_HSE06": "-0.17 0.98 0.05", "quadrupole_coupling_eQVzz/h_MHz": {"HSE06": 9.63, "DD-PBE0": 9.54, "r²SCAN": 9.53, "PBEsol": 9.2, "PBEsol on the mesh": 9.25}, "η_in_HSE06": 0.54}, {"nucleus": "¹H", "count": 1, "role": "the defect's own", "place_Å": "0.85 0.21 -0.46", "from_the_nearest_atom_with_the_most_spin_Å": 2.24, "neighbours": "1 C at 1.09 Å", "spin_on_each_atom": {"HSE06": 0.012, "DD-PBE0": 0.011, "r²SCAN": 0.01, "PBEsol": 0.01, "PBEsol on the mesh": 0.012}, "isotropic_a_MHz": {"HSE06": -1.04, "DD-PBE0": -1.03, "r²SCAN": -0.8, "PBEsol": -0.94, "PBEsol on the mesh": -0.92}, "axial_b_MHz": {"HSE06": 1.59, "DD-PBE0": 1.5, "r²SCAN": 1.53, "PBEsol": 1.25, "PBEsol on the mesh": 1.29}, "principal_values_in_HSE06_MHz": [-3.2, 2.13, -2.06], "axis_of_b_in_HSE06": "-0.50 0.71 0.49"}, {"nucleus": "²⁹Si", "count": 1, "role": "the one with the most spin in HSE06", "place_Å": "-0.37 1.57 0.83", "neighbours": "3 C at 1.83 to 1.89 Å and 1 O at 1.87 Å", "spin_on_each_atom": {"HSE06": 0.21, "DD-PBE0": 0.197, "r²SCAN": 0.212, "PBEsol": 0.162, "PBEsol on the mesh": 0.156}, "spin_in_its_sphere_in_HSE06": {"s": 0.006, "p": 0.073, "d": 0.017}, "isotropic_a_MHz": {"HSE06": -40.0, "DD-PBE0": -35.6, "r²SCAN": -48.6, "PBEsol": -30.6, "PBEsol on the mesh": -29.8}, "axial_b_MHz": {"HSE06": -25.4, "DD-PBE0": -24.2, "r²SCAN": -25.2, "PBEsol": -20.4, "PBEsol on the mesh": -20.2}, "principal_values_in_HSE06_MHz": [-90.7, -14.7, -14.5], "axis_of_b_in_HSE06": "0.02 0.94 0.34"}, {"nucleus": "¹³C", "count": 1, "place_Å": "-0.27 1.23 2.63", "from_the_nearest_atom_with_the_most_spin_Å": 1.83, "neighbours": "4 Si at 1.83 to 1.87 Å", "spin_on_each_atom": {"HSE06": 0.027, "DD-PBE0": 0.026, "r²SCAN": 0.026, "PBEsol": 0.025, "PBEsol on the mesh": 0.023}, "spin_in_its_sphere_in_HSE06": {"s": 0.004, "p": -0.001}, "isotropic_a_MHz": {"HSE06": 34.7, "DD-PBE0": 33.6, "r²SCAN": 37.4, "PBEsol": 29.8, "PBEsol on the mesh": 25.2}, "core's_part_of_a_in_HSE06_MHz": 1.27, "axial_b_MHz": {"HSE06": 0.61, "DD-PBE0": 0.59, "r²SCAN": 0.67, "PBEsol": 0.63, "PBEsol on the mesh": 0.64}, "principal_values_in_HSE06_MHz": [36.0, 34.3, 33.9], "axis_of_b_in_HSE06": "-0.22 0.85 -0.48"}, {"nucleus": "¹³C", "count": 1, "place_Å": "2.81 1.20 2.53", "from_the_nearest_atom_with_the_most_spin_Å": 3.62, "neighbours": "4 Si at 1.89 Å", "spin_on_each_atom": {"HSE06": 0.005, "DD-PBE0": 0.005, "r²SCAN": 0.005, "PBEsol": 0.006, "PBEsol on the mesh": 0.007}, "spin_in_its_sphere_in_HSE06": {"s": 0.004}, "isotropic_a_MHz": {"HSE06": 30.7, "DD-PBE0": 31.7, "r²SCAN": 29.4, "PBEsol": 34.5, "PBEsol on the mesh": 30.9}, "core's_part_of_a_in_HSE06_MHz": 0.93, "axial_b_MHz": {"HSE06": 0.18, "DD-PBE0": 0.17, "r²SCAN": 0.17, "PBEsol": 0.14, "PBEsol on the mesh": 0.23}, "principal_values_in_HSE06_MHz": [31.0, 30.6, 30.4], "axis_of_b_in_HSE06": "0.90 -0.13 0.42"}, {"nucleus": "¹³C", "count": 1, "place_Å": "-0.26 3.00 5.07", "from_the_nearest_atom_with_the_most_spin_Å": 4.48, "neighbours": "4 Si at 1.87 to 1.90 Å", "spin_on_each_atom": {"HSE06": 0.012, "DD-PBE0": 0.012, "r²SCAN": 0.012, "PBEsol": 0.011, "PBEsol on the mesh": 0.012}, "spin_in_its_sphere_in_HSE06": {"s": 0.004, "p": 0.006}, "isotropic_a_MHz": {"HSE06": 25.8, "DD-PBE0": 25.4, "r²SCAN": 25.3, "PBEsol": 24.2, "PBEsol on the mesh": 17.4}, "core's_part_of_a_in_HSE06_MHz": -0.48, "axial_b_MHz": {"HSE06": 1.07, "DD-PBE0": 1.03, "r²SCAN": 1.08, "PBEsol": 0.92, "PBEsol on the mesh": 1.13}, "principal_values_in_HSE06_MHz": [27.9, 24.8, 24.7], "axis_of_b_in_HSE06": "0.01 0.04 1.00"}, {"nucleus": "¹³C", "count": 1, "place_Å": "2.80 4.76 0.01", "from_the_nearest_atom_with_the_most_spin_Å": 4.57, "neighbours": "4 Si at 1.87 to 1.90 Å", "spin_on_each_atom": {"HSE06": 0.014, "DD-PBE0": 0.014, "r²SCAN": 0.014, "PBEsol": 0.013, "PBEsol on the mesh": 0.012}, "spin_in_its_sphere_in_HSE06": {"s": 0.003, "p": 0.006}, "isotropic_a_MHz": {"HSE06": 23.9, "DD-PBE0": 23.2, "r²SCAN": 23.5, "PBEsol": 21.2, "PBEsol on the mesh": 19.5}, "core's_part_of_a_in_HSE06_MHz": -0.7, "axial_b_MHz": {"HSE06": 1.2, "DD-PBE0": 1.16, "r²SCAN": 1.22, "PBEsol": 1.07, "PBEsol on the mesh": 0.94}, "principal_values_in_HSE06_MHz": [26.3, 22.8, 22.7], "axis_of_b_in_HSE06": "0.61 0.50 -0.61"}, {"nucleus": "²⁹Si", "count": 1, "place_Å": "-0.26 3.02 3.17", "from_the_nearest_atom_with_the_most_spin_Å": 2.75, "neighbours": "4 C at 1.87 to 1.90 Å", "spin_on_each_atom": {"HSE06": 0.061, "DD-PBE0": 0.059, "r²SCAN": 0.061, "PBEsol": 0.051, "PBEsol on the mesh": 0.045}, "spin_in_its_sphere_in_HSE06": {"p": 0.005, "d": 0.013}, "isotropic_a_MHz": {"HSE06": 2.56, "DD-PBE0": 2.61, "r²SCAN": 3.17, "PBEsol": 0.61, "PBEsol on the mesh": 0.02}, "axial_b_MHz": {"HSE06": -2.37, "DD-PBE0": -2.36, "r²SCAN": -2.29, "PBEsol": -2.22, "PBEsol on the mesh": -1.61}, "principal_values_in_HSE06_MHz": [5.01, 4.83, -2.17], "axis_of_b_in_HSE06": "0.03 0.00 1.00"}], "agreement_between_methods": {"about": "Each is against HSE06. The overlap is 1 − Σ|s − s′|/Σ(|s| + |s′|) over all atoms, and is 1 where their spins are the same. The counts and the mean are over the shells above that have a principal value of 5 MHz or more in HSE06, and the mean is of the changes' sizes, in the principal value whose axis lies nearest to that of HSE06's largest.", "DD-PBE0": {"overlap_of_the_atoms'_spins": 0.97, "shells_with_the_same_sign_of_a": "7 of 7", "same_strongest_shell": true, "mean_change_in_the_largest_principal_value_percent": 3}, "r²SCAN": {"overlap_of_the_atoms'_spins": 0.99, "shells_with_the_same_sign_of_a": "7 of 7", "same_strongest_shell": true, "mean_change_in_the_largest_principal_value_percent": 6}, "PBEsol": {"overlap_of_the_atoms'_spins": 0.9, "shells_with_the_same_sign_of_a": "7 of 7", "same_strongest_shell": true, "mean_change_in_the_largest_principal_value_percent": 15}}, "host_crystal": {"space_group": "P6_3mc", "primitive_cell_Å": ["3.0779 0.0000 0.0000", "-1.5390 2.6655 0.0000", "0.0000 0.0000 10.0772"], "supercell_matrix": [[0, 4, 0], [2, -1, -1], [-5, -2, 0]], "nearest_image_Å": 12.3}, "run_times": ["a rough start in PBEsol or PBEsol+U, an HSE06 relaxation, and the couplings in HSE06 and then in the three other methods, and in PBEsol on a mesh, in VASP (162 atoms): 3,112 s on 16 vCPUs (AMD EPYC)."]}